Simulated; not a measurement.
{"formula": "CaAgNiF6", "space_group": "C2/c", "property": "refractive index and optical absorption", "method": {"name": "r²SCAN+U by independent particles, moved to HSE06's gap, without excitons, local fields, phonons or spin–orbit coupling", "program": "dft", "known_error": "We have no test on magnets, and in our tests on 54 other crystals with direct gaps over 1.2 eV, it missed the refractive index measured below the gap by 3% on average."}, "notes": ["HSE06 can hold up moments and open a false gap in a compound that is really a metal, as many with one d electron or a mixed valence are.", "The onsets share the error of HSE06's gap. In our tests on 44 magnetic insulators of 3d metals, HSE06 missed the measured gap, mostly an edge of absorption, by 0.7 eV on average, and was usually too wide.", "Coordinates of k are in the reciprocal axes of the conventional cell.", "The remaining notes are on the crystal's structure and ground state.", "r²SCAN+U can choose the wrong magnetic order, or give one to a crystal that really has none."], "caution": "Some of these results are doubtful; see the notes after them.", "values": {"refractive_index_at_long_wavelengths": 1.77, "electronic_permittivity": 3.13, "refractive_index_at_589_nm": 2.22, "refractive_index_at_589_nm_by_polarisation": {"along b": 2.14, "at 20° from a": 2.26, "at 20° from c": 2.26}, "birefringence_at_long_wavelengths": 0.152, "birefringence_at_589_nm": 0.124, "abbe_number": null, "onset_of_direct_absorption_at_1_per_μm_eV": 1.99, "onset_above_band_gap_eV": 0.11, "onset_of_direct_absorption_at_10_per_μm_eV": 2.21, "direct_absorption_at_589_nm_per_μm": 8.1, "efficiency_of_an_ideal_solar_cell_0.5_μm_thick_by_direct_absorption_percent": 21.7}, "structure": {"cell": {"a": 5.398, "b": 9.879, "c": 9.165, "beta": 90.78}, "sites": [["Ag", "4a", 0, 0, 0], ["Ca", "4e", 0, 0.3215, 0.25], ["Ni", "4e", 0, 0.6514, 0.25], ["F", "8f", 0.1501, 0.2041, 0.8669], ["F", "8f", 0.1659, 0.4955, 0.8673], ["F", "8f", 0.1915, 0.1467, 0.3724]], "relaxed_in": "r²SCAN+U (U = 2.4 eV on Ni)", "starting_structure": "a calculated one from the Alexandria database"}, "ground_state": {"method": "r²SCAN+U", "program": "dft", "energy_above_hull_meV_per_atom": 90, "magnetic_order": "ferrimagnetic", "kind_of_order_is_decided_in_this_method": false}, "notes_on_the_results": {"notes": ["Every transition is moved up by 1.46 eV, which makes the least direct gap 1.96 eV, as in HSE06. The band gap in HSE06 is 1.88 eV, and without phonons nothing is absorbed between the two.", "The transition across r²SCAN+U's least direct gap, at a point near k = (0.33, 0.01, 0.46), is forbidden or nearly so: its Kane energy 2|p|²/m is under 0.01 eV. No transition at that point up to 3.0 eV higher has a mean Kane energy of 1 eV.", "The polarisations' onsets lie close together: their spread, from where one reaches 1 per μm to where all do, is 0.05 eV.", "Up to 9 eV, the mean ε₂, smoothed by 0.1 eV, has peaks of 2.2 at 2.3 eV, 3.2 at 3.2 eV, 1.2 at 5.2 eV and 0.49 at 6.8 eV.", "Light of 589 nm lies above the direct gap, so the index there is the real part of a complex one, which we haven't tested and which can change fast with the wavelength. The mean index doesn't rise from 656 nm to 486, where it is 2.05 and 1.68, so it has no Abbe number.", "Sunlight (AM1.5G) offers 17.4 mA/cm² above the band gap of 1.88 eV, of which a film 500 nm thick on a mirror, with no reflection at its front, absorbs 14.9 by direct transitions. With only the radiative loss of a perfect absorber with that gap, a film's efficiency would be 21.7%. That is as uncertain as the absorption near the edge.", "The shift exceeds the gap that it corrects, so the strength of the absorption near the edge is uncertain. Where that absorption is strong, the index is uncertain too, even at long wavelengths. In a magnet one shift for all transitions is crude, and those within an ion's own shell, which colour many such crystals, are missing.", "The remaining notes are on the crystal's structure and ground state.", "The crystal's relaxation began in space group P-31c with 18 atoms in the primitive cell, and didn't keep that symmetry.", "The magnetic order is undecided, since the lowest states are too close to rank with confidence.", "The gap depends on the order: in r²SCAN+U and on the same k-points, another state, with opposed spins and no net moment, has a gap that is 0.25 eV wider.", "The crystal has moments on Ag, which has no U, and in our tests on such compounds the gap in r²SCAN+U was typically a third of HSE06's."]}, "run_times": {"this_property": ["HSE06 single point with band energies (18 atoms, 30 k-points, bands at 9 k-points, spin-polarised): 38 s on 16 vCPUs (AMD EPYC).", "r²SCAN+U single point with independent-particle optics (18 atoms, 160 k-points, 40-point k-mesh for the optics, 164 bands, k·p interpolation between the k-points, spin-polarised): 54 s on 16 vCPUs (AMD EPYC).", "r²SCAN+U single point with independent-particle optics (18 atoms, 160 k-points, 1 k-point for the optics, 42 empty bands, spin-polarised): 56 s on 16 vCPUs (AMD EPYC).", "Together these used 39 vCPU-minutes."]}}